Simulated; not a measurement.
{"formula": "Zn2SeS", "space_group": "P3m1", "property": "pair of antisites", "of": {"defect": "S and Se on each other's sites", "charge": 0}, "method": {"name": "r²SCAN supercell, relaxed in a fixed cell", "program": "dft", "known_error": "It wasn't checked against measurement; in our tests larger cells changed it by up to 0.52 eV, and may change it by more where the two atoms aren't neighbours or leave their sites."}, "notes": ["Two nearby atoms of unlike elements, from among S and Se, were exchanged in a supercell of 72 atoms that repeats every 11.7 Å, and all atoms were relaxed in the fixed cell.", "Only the neutral defect was calculated, though in a crystal with a gap a charged one may cost less.", "The remaining notes are on the crystal's structure and ground state.", "The gap in r²SCAN is typically 20 to 30% too narrow, by our tests."], "caution": "Some of these results are doubtful; see the notes after them.", "values": {"energy_to_exchange_two_nearby_atoms_eV": -0.07}, "structure": {"cell": {"a": 3.903, "c": 6.411}, "sites": [["Zn", "1a", 0, 0, 0], ["Zn", "1b", "1/3", "2/3", 0.4775], ["Se", "1a", 0, 0, 0.6166], ["S", "1b", "1/3", "2/3", 0.1136]], "relaxed_in": "r²SCAN", "starting_structure": "a calculated one from the Open Quantum Materials Database"}, "ground_state": {"method": "r²SCAN", "program": "dft", "energy_above_hull_meV_per_atom": 16, "magnetic_order": "none"}, "notes_on_the_results": {"notes": ["The cheapest pair is S–Se (3.93 Å), whose exchange takes −0.07 eV. Since that is below zero, the crystal is lower with some atoms exchanged than in this order.", "The mean distance to the atoms that were nearest to each site goes from 2.36 to 2.45 Å with Se on S's site (4 Zn) and from 2.43 to 2.34 Å with S on Se's site (4 Zn).", "The crystal's gap in r²SCAN is 2.08 eV, and the swap leaves no level deep in it, and no free electrons or holes.", "A learned potential (PET-OMat) gave DFT its first guesses, and found no other low minimum by pushing the atoms around this pair, leaving aside any in which it goes back. Also relaxed: S–Se (3.90 Å), at the same energy. The relaxation kept any symmetry that the pair has, which may be all that stops its atoms from going back.", "The remaining notes are on the crystal's structure and ground state.", "Another structure of this formula, one from the Materials Project in space group P-4m2, lies 6 meV per atom below the crystal."]}, "run_times": {"this_property": ["The learned potential PET-OMat, relaxations of a supercell with an antisite pair (72 atoms, 2 defect positions): 32 s on 16 vCPUs (AMD EPYC).", "r²SCAN relaxation in a fixed cell, 3 runs (72 atoms, 9 k-points): from 41 s (4 steps) to 49 s (3 steps) on 16 vCPUs (AMD EPYC), summing to 2.3 min.", "r²SCAN single point, 6 runs (72 atoms): from 48 s to 83 s (both of those: 9 k-points, spin-polarised) on 16 vCPUs, summing to 6.8 min.", "r²SCAN single point, 2 runs (4 atoms): 13 s (162 k-points) and 16 s (324 k-points) on 4 vCPUs (AMD EPYC).", "Together these used 2.6 vCPU-hours.", "Its runs, timed or not, include those on the perfect crystal."]}}